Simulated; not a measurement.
{"formula": "La2ZrFe9", "space_group": "R-3m", "property": "magnetic ground state among collinear orders", "method": {"name": "r²SCAN", "program": "dft", "known_error": "On metals of V to Ni other than oxides and halides in our tests, it told rightly whether a magnet has a net moment or is an antiferromagnet in 82 of 96, made strong magnets' net moments 14% too large on average, and gave moments to 13 of 22 that have no magnetic order. Its competing phases and elements may have used any of our builds. Put on one zero, their energies agreed within 0.13 meV per atom in nine of ten, but about one magnetic run in fifty ended in another state."}, "notes": ["The moments are spins alone, and a site's is that within a sphere whose radius is about 0.4 of its atom's shortest bond.", "A label such as Fe1 counts that element's sites, in the structure's order.", "Moments that are too large can reverse the polarisation's sign, as they do in iron.", "r²SCAN puts the magnetic metals Cr, Fe and Co too low in energy beside many of their compounds, so one that has been made can seem unstable, most of all where that element is among its competing phases.", "In our tests r²SCAN made most magnetic metals' net moments too large, a few by over half. A weak moment can be several times too large, and even a large one may not be real."], "caution": "Some of these results are doubtful; see the notes after them.", "structure": {"cell": {"a": 5.086, "c": 25.506}, "sites": [["La", "6c", 0, 0, 0.1401], ["Zr", "3a", 0, 0, 0], ["Fe", "3b", 0, 0, 0.5], ["Fe", "6c", 0, 0, 0.3328], ["Fe", "18h", 0.1645, 0.8355, 0.4107]], "relaxed_in": "r²SCAN", "starting_structure": "a guess, made by putting other elements into a known structure and scaling its cell"}, "values": {"magnetic_order": "ferrimagnetic", "kind_of_order_is_decided_in_this_method": true, "net_moment_μB_per_formula_unit": 20.07, "magnetisation_T": 1.23, "site_moments_μB": {"La": -0.38, "Zr": -0.75, "Fe1": 2.66, "Fe2": 2.72, "Fe3": 2.67}, "spin_polarisation_at_fermi_level_percent": -46, "list_of_orders": [{"order": "parallel spins on Fe1, Fe2 and Fe3 with Zr opposed", "energy_meV_per_magnetic_atom": 0}, {"order": "spins opposed in none of the Fe2–Fe3 pairs at 2.46 Å, all of the Fe1–Fe3 pairs at 2.70 Å and all of the Fe1–Fe2 pairs at 4.26 Å", "energy_meV_per_magnetic_atom": 96}, {"order": "spins opposed in half of the Fe2–Fe3 pairs at 2.46 Å, none of the Fe1–Fe3 pairs at 2.70 Å and none of the Fe1–Fe2 pairs at 4.26 Å", "energy_meV_per_magnetic_atom": 132}, {"order": "spins opposed in all of the Fe2–Fe3 pairs at 2.46 Å, none of the Fe1–Fe3 pairs at 2.70 Å and all of the Fe1–Fe2 pairs at 4.26 Å", "energy_meV_per_magnetic_atom": 220}]}, "ground_state": {"method": "r²SCAN", "program": "dft", "energy_above_hull_meV_per_atom": 178}, "notes_on_the_results": {"notes": ["By their coarse meshes of k-points, the list's energies can be several meV off.", "The polarisation is averaged over about 0.1 eV, and is negative since it favours the minority spin.", "This is the lowest state found from 16 collinear starts. The list's distances and energies, per Fe, are from rougher runs with fewer k-points, on the structure relaxed from parallel spins. With the two compared states relaxed and with the full k-points, the best other state whose large spins aren't parallel lies 86 meV per Fe higher. The list leaves out further states, from +139 up."]}}